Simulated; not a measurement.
{"formula": "MgCdSn2As4", "space_group": "I-4", "property": "point defect", "of": {"defect": "Mg on Sn's site", "site": ["Sn", "2b", 0, 0, 0.5]}, "method": {"name": "r²SCAN+rVV10 supercell at one k-point, searched from several starting structures in PBEsol, corrected for its size, and set against HSE06's band edges", "program": "VASP 6.6.1, with our DFT code for the band edges and the permittivity, and pydefect 0.10.1 for the correction", "known_error": "This sort of defect wasn't checked systematically, but donors' levels deeper than 0.1 eV were 0.4 eV from measured ones on average, and anion vacancies' 0.6 eV; formation energies were 0.5 eV off for Schottky and Frenkel pairs, nearly all in halides, and a like calculation of neutral oxygen vacancies was 0.8 eV off."}, "caution": "Some of these results are doubtful; see the notes after them.", "values": {"host_band_gap_eV": 0.84, "stable_charges": [0, -1, -2], "further_charges_may_be_stable": true, "transition_levels": [{"charges": "0/-1", "above_valence_band_eV": 0.04, "below_conduction_band_eV": 0.8, "kind": "probably a shallow acceptor"}, {"charges": "-1/-2", "above_valence_band_eV": 0.3, "below_conduction_band_eV": 0.54}], "formation_energy_with_fermi_level_at_valence_band_top_eV": {"0": 2.04, "-1": 2.09, "-2": 2.39}, "formation_energy_with_fermi_level_in_mid_gap_eV": 1.55, "growth_for_these_energies": {"favours_the_defect": "most", "chemical_potentials_from_elements_at_0_K_eV": {"Mg": -1.26, "Sn": -0.22}, "in_equilibrium_with": ["solid MgSnAs₂ from the Materials Project", "solid Mg₃As₂ from the Materials Project", "solid MgAs₄ from the Materials Project"]}, "opposite_growth": {"chemical_potentials_from_elements_at_0_K_eV": {"Mg": -1.32, "Sn": -0.07}, "in_equilibrium_with": ["solid MgSnAs₂ from the Materials Project", "solid SnAs from the Materials Project"], "adds_to_formation_energy_eV": 0.21}, "unpaired_electrons": {"0": 0, "-1": 1, "-2": 0}}, "structure": {"cell": {"a": 6.094, "c": 11.909}, "sites": [["Mg", "2a", 0, 0, 0], ["Cd", "2c", 0, 0.5, 0.25], ["Sn", "2b", 0, 0, 0.5], ["Sn", "2d", 0, 0.5, 0.75], ["As", "8g", 0.2469, 0.2521, 0.8765]], "relaxed_in": "r²SCAN+rVV10", "starting_structure": "a calculated one from the Open Quantum Materials Database"}, "ground_state": {"method": "r²SCAN+rVV10", "program": "our DFT code", "energy_above_hull_meV_per_atom": 0, "magnetic_order": "none"}, "notes_on_the_results": {"notes": ["Charges from 0 to −2 were calculated, in a supercell of 48 atoms whose images lie 11.3 Å apart. There, at one mean-value k-point, away from Γ, VASP relaxed nine defect structures with PBEsol, and then, with r²SCAN+rVV10, the best at each charge that the defect held. A relaxation stops, often at its first step in the second functional, once it is predicted to gain under 4 meV more in the first or 8 meV in the second, and that gain is counted. One that runs out of steps may have up to 50 meV left. The size correction (after Kumagai and Oba) uses a static permittivity of 13.8 to 14.3 by axis. Of two sites it is on the one that is lowest at a charge of −2, by 0.01 eV in PBEsol. Its other charges were started only there, and on another site its levels may differ.", "Aligned by the mean electrostatic potential, HSE06's valence-band top lies 0.16 eV below r²SCAN+rVV10's, and its conduction-band bottom 0.15 eV above r²SCAN+rVV10's, whose gap is 0.53 eV with the supercell's settings. These values leave out spin–orbit coupling, which narrows the ground state's gap by 0.08 eV. Unless it is said below, a deep level stays put while those edges move, so its depth changes by that edge's shift.", "At a charge of 0 and −1 the hole has a wide orbital made of the band's own states, so that hole's energy is counted from the valence-band top, and moves with it from r²SCAN to HSE06.", "At a charge of −2, it has 4 As at 2.57 Å, where Sn had 4 As at 2.61 Å. At a charge of −1, with one unpaired electron and 37% of the atoms' spin on four As, it has 4 As at 2.56 to 2.60 Å, where Sn had 4 As at 2.61 Å. At a charge of 0, it has 4 As at 2.54 to 2.63 Å, where Sn had 4 As at 2.61 Å.", "The following capture's numbers are only for information, and aren't settled, since a carrier has a wide orbital, which so small a cell confines. At a charge of −1 the defect can capture an electron from the conduction-band bottom, which frees 0.54 eV. The atoms then move, by 1.4 amu^½ Å in mass-weighted distance, and give 0.07 eV to phonons, so the emission peaks at 0.47 eV. Of that relaxation, 0.03 eV is the correction for the cell's size, mostly for the ions' polarisation beyond it. The motion and its forces are only those within the cell. They relax too little within the cell for the phonons' energy to be told from noise, but by a classical estimate the band is 0.14 eV wide at half its height at 300 K. As it came, that energy is 25 meV, for a Huang–Rhys factor of 2.7, which is only for information. The two states' parabolas cross 0.84 eV up, which is the classical barrier to capture without light. Any error in HSE06's gap passes into these energies.", "No run was made at a positive charge, since the search stops where PBEsol shows no level of the defect's own for more holes, so such a state isn't ruled out.", "The level (0/−1) is probably shallow, since nearly all of its depth is the correction for the cell's size. This Mg has no valence electron left to give once the defect's charge is −2, so at 0 the further holes are on the host's atoms. Only the nearest neighbours are listed, so longer bonds may be left out.", "The remaining notes are on the crystal's structure and ground state.", "At its size, the gap in r²SCAN+rVV10 is typically 20 to 40% too narrow, by our tests, and can be under half the real one."]}, "run_times": {"this_property": ["Our DFT code, r²SCAN single point, 2 runs (8 atoms): 11 s (4×4×4 k-mesh) and 19 s (200 k-points) on 4 vCPUs (AMD EPYC).", "Our DFT code, r²SCAN single point with band energies, 3 runs (8 atoms, 5×5×5 k-mesh): from 12 s (bands at 3 k-points) to 30 s (bands at 97 k-points) on 4 vCPUs (AMD EPYC), summing to 56 s.", "Our DFT code, HSE06 single point (8 atoms, 75 k-points): 43 s on 16 vCPUs (AMD EPYC).", "Our DFT code, r²SCAN DFPT Γ-point phonons, permittivity and Born charges with their ground state (8 atoms, 200 k-points, further k-points of its own for the field's response): 2.8 min on 16 vCPUs (AMD EPYC).", "pydefect, finite-size charge corrections, 10 runs: 2 to 3 s each on 4 vCPUs, summing to 21 s.", "Its runs, timed or not, include those on the perfect crystal, and any on an element, but not those behind its hull of competing phases."]}}